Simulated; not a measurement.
{"formula": "NH4PO2F2", "space_group": "Pnma", "property": "electric field gradients and quadrupole couplings", "method": {"name": "r²SCAN+rVV10", "program": "dft", "known_error": "In our tests on 74 crystals, 83 quadrupole couplings of various elements lay typically 10% from the measured ones, and within 25% four times in five, though small ones can be far off."}, "notes": ["The gradients are for atoms at rest. Vzz is the tensor's principal value of largest size. A coupling is the size of eQVzz/h, for the isotope's tabulated quadrupole moment Q (Stone, IAEA, INDC(NDS)-0833, 2021). A site's number counts its element's sites in the structure's order.", "Our tests had no ²H, and no ¹⁴N in a molecule. Where water or a CH₃, NH₃ or NH₄ group turns, a measured coupling is an average, and can be far smaller.", "The remaining notes are on the crystal's structure and ground state.", "In a crystal of molecules, the gap in r²SCAN+rVV10 was typically 35 to 45% narrower than by G₀W₀ in our tests."], "caution": "Some of these results are doubtful; see the notes after them.", "structure": {"cell": {"a": 7.666, "b": 6.474, "c": 7.73}, "sites": [["N", "4c", 0.1152, 0.25, 0.1404], ["H", "4c", 0.1384, 0.25, 0.0103], ["H", "4c", 0.2311, 0.25, 0.2046], ["H", "8d", 0.0431, 0.1205, 0.1734], ["P", "4c", 0.1228, 0.25, 0.6718], ["O", "8d", 0.1219, 0.052, 0.7673], ["F", "4c", 0.2807, 0.25, 0.5434], ["F", "4c", 0.4734, 0.25, 0.9661]], "relaxed_in": "r²SCAN+rVV10", "starting_structure": "a measured one from the Crystallography Open Database"}, "values": {"sites": {"N": {"Vzz_1e21_V_per_m2": -0.92, "asymmetry": 0.9, "Vzz_axis": "along b", "isotope": "14N", "quadrupole_coupling_size_MHz": 0.453, "highest_NQR_line_MHz": 0.442}, "H1": {"Vzz_1e21_V_per_m2": 3.24, "asymmetry": 0.04, "isotope": "2H", "quadrupole_coupling_size_MHz": 0.224, "highest_NQR_line_MHz": 0.17}, "H2": {"Vzz_1e21_V_per_m2": 3.36, "asymmetry": 0.05, "isotope": "2H", "quadrupole_coupling_size_MHz": 0.232, "highest_NQR_line_MHz": 0.177}, "H3": {"Vzz_1e21_V_per_m2": 2.58, "asymmetry": 0.01, "isotope": "2H", "quadrupole_coupling_size_MHz": 0.178, "highest_NQR_line_MHz": 0.134}, "P": {"Vzz_1e21_V_per_m2": -9.5, "asymmetry": 0.52}, "O": {"Vzz_1e21_V_per_m2": 7.84, "asymmetry": 0.26, "isotope": "17O", "quadrupole_coupling_size_MHz": 4.85, "highest_NQR_line_MHz": 1.44}, "F1": {"Vzz_1e21_V_per_m2": 16.9, "asymmetry": 0.1}, "F2": {"Vzz_1e21_V_per_m2": 16.9, "asymmetry": 0.1}}}, "ground_state": {"method": "r²SCAN+rVV10", "program": "dft", "energy_above_hull_meV_per_atom": 0, "magnetic_order": "none"}, "notes_on_the_results": {"notes": ["By Löwdin's projections, N's p orbital along the axis of Vzz holds 1.43 electrons, and the two across it 1.40 each on average. These counts move charge from anions to cations, so they compare only between sites with like neighbours, and to about 0.03 electron. In our tests an imbalance of under 0.2 electron followed the gradient poorly.", "Where the asymmetry is near 1, Vzz's sign and axis say little.", "The remaining notes are on the crystal's structure and ground state.", "Its volume ends 7% smaller than in the measured structure from which it began. The calculation leaves out thermal and zero-point expansion."]}, "run_times": {"this_property": ["r²SCAN+rVV10 single point with electric field gradients (40 atoms, 96 k-points): 10 s on 16 vCPUs (AMD EPYC).", "r²SCAN+rVV10 single point (40 atoms, 96 k-points): 16 s on 16 vCPUs (AMD EPYC).", "Together these used 6.9 vCPU-minutes."]}}